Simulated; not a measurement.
{"formula": "V", "space_group": "Im-3m", "property": "relaxed structure and ground state", "method": {"name": "LAK", "program": "VASP 6.6.1", "in_general": "The crystal is relaxed with density functional theory in VASP, a plane-wave PAW code, using LAK, a meta-GGA functional, with spin. DFT starts from a learned potential's guess (PET-MAD or PET-OMat) where that lies near the starting structure, and from the starting structure too where the guess goes far. A few collinear magnetic orders are tried wherever a moment survives, and the relaxation keeps the starting symmetry unless such an order lowers it. All this is at 0 K, for perfectly ordered crystals, without zero-point energy, spin–orbit coupling, a Hubbard U or long-range dispersion forces. VASP gives the energies, forces and stresses, and our own optimiser moves the atoms and the cell, with the stress corrected for the finite cutoff."}, "values": {"volume_Å3_per_atom": 14.55, "density_g_per_cm3": 5.81, "formation_energy_eV_per_atom": 0.0, "band_gap_eV": 0.0, "magnetic_order": "antiferromagnetic", "net_spin_moment_μB_per_formula_unit": 0.0, "largest_atomic_spin_moment_μB": 1.23}, "structure": {"cell": {"a": 3.076}, "sites": [["V", "2a", 0, 0, 0]], "relaxed_in": "LAK", "starting_structure": "a measured one from the Crystallography Open Database", "before_relaxation": {"space_group": "Im-3m", "cell": {"a": 3.026}, "sites": [["V", "2a", 0, 0, 0]]}}, "measured": ["Measured at 300 K: a = 3.026 Å (Evans et al., Inorganic Chemistry, 2009; COD 4302557). The relaxed volume is 5.0% larger."], "notes_on_the_results": {"notes": ["Relaxed V: space group Im-3m, 1 atom in the primitive cell, 14.55 Å³ per atom, 5.81 g/cm³", "Neighbours: V has 14 V (8 at 2.66 and 6 at 3.08 Å).", "Formation energy: 0.000 eV per atom, from bcc V (space group Im-3m, antiferromagnetic in LAK, unlike the real metal).", "Magnetism: antiferromagnetic, with no net moment. Spins are opposed in half of the V–V pairs at 2.66 Å and in all at 3.08 Å. The moments within atomic spheres, whose radii are about 0.4 of each atom's shortest bond and so grow with it, are V ±1.23 μB.", "This is the lowest state found from eight collinear starts. On the structure relaxed from parallel spins, rougher runs with fewer k-points give the states these energies in meV per V, by the share of V–V pairs that are opposed: this order (half at 2.64 Å and all at 3.04 Å), −59; half at 2.64 Å and 2/3 at 3.04 Å (0.9 μB on V), −9.7; parallel (0.6 μB on V), 0; 1/4 at 2.64 Å and 1/3 at 3.04 Å (0.5 μB on V), +6.9. With each relaxed and with the full k-points, this state lies 63 meV per V below parallel spins. The list leaves out further states, from +7.4 up.", "Band gap (LAK): none, so it is a metal. The density of states at the Fermi level, averaged over about 0.1 eV, is 1.08 per eV per atom."]}, "run_times": {"this_calculation": ["VASP, LAK single point, 11 runs (light settings): from 20 s (1 atom, 14×14×14 k-mesh) to 3.6 min (4 atoms, 1,024 k-points, spin-polarised) on 4 vCPUs, summing to 13 min.", "The learned potential PET-OMat, finite-difference Hessian to precondition DFT's relaxation, 8 runs: from 10 s (1 atom) to 15 s (4 atoms) on 4 vCPUs (AMD EPYC), summing to 1.7 min.", "VASP, LAK relaxation, 5 runs (spin-polarised): from 92 s (1 atom, 15×15×15 k-mesh, 3 steps) to 3.9 min (4 atoms, 7×7×7 k-mesh, 3 steps) on 4 vCPUs, summing to 13 min.", "VASP, LAK relaxation, 3 runs (spin-polarised): from 6.9 min (4 atoms, 12×12×12 k-mesh, 3 steps) to 9.9 min (2 atoms, 4,000 k-points, 6 steps) on 16 vCPUs (AMD EPYC), summing to 26 min.", "VASP, LAK single point with band energies (4 atoms, 12×12×12 k-mesh, bands at 72 k-points, spin-polarised): 2.6 min on 16 vCPUs (AMD EPYC).", "Together these used 9.4 vCPU-hours."]}}